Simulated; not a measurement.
{"formula": "Al2AmSe4", "space_group": "Cccm", "property": "orbital make-up of the electronic states", "method": {"name": "r²SCAN+rVV10, with Löwdin's projections of the states", "program": "our DFT code", "known_error": "In our tests on 61 crystals, our DFT code and VASP agreed within 0.05 eV on a centre and 1 point on a share nine times in ten, but another choice of orbitals often changes a share by 10 to 60% of itself, and typically moves a centre by 0.1 eV, or by 0.3 for an early metal's d and 0.7 for a metal's p."}, "notes": ["Our DFT code projects the states on free atoms' orbitals, made orthogonal by Löwdin's method, and our own script averages over energy, so counts and shares are approximate.", "A shell's centre is the mean energy of the middle 80% of its filled states, over all its element's atoms, and its marks are the means around their 10% and 90% points. Its count includes its share of the bonds, so a formally empty shell has one too.", "Energies are from the valence-band top, and states are counted down to −12 eV, or −17 for Al 3p, Am 6d and Se 4p. A shell may have gaps between its marks, so its centre is a mean and needn't be a level. Weight in a distant band can pull a mark far out, and the centre too.", "In reality the 5f states of Am are much changed by spin–orbit coupling and by correlation, which are left out, so their figures are only a rough guide.", "The shares of the highest filled and the lowest empty state are means over any states that are degenerate with them. Those within 0.3 eV can differ, since a flatter band nearby can outweigh that state.", "The rest of the states lies in shells that aren't named, such as most elements' outer s, or in no orbital, as between the atoms. Most metals' empty p shells aren't projected on, so their neighbours' counts and shares take in part of that weight.", "The d shell of Am is wide enough to take in part of the neighbours' states, so its weight in the filled states can be too high.", "These states are calculated without spin–orbit coupling, which would split Se 4p.", "The remaining notes are on the crystal's structure and ground state.", "Nearly all the compounds of Am from which the hull is built are copies of like elements' compounds, so a missing competing phase is likelier than usual.", "A partly filled 5f shell has several states in r²SCAN, and a calculation can end in one that is up to 0.1 eV per atom above the lowest, with another gap and another ranking of the magnetic orders. In our tests against measurement, r²SCAN bound trivalent americium too weakly, by about 0.8 eV for each Am atom, and tetravalent by 0.4. So it can make americium divalent where it really isn't.", "The ground state's moments on americium are the spins alone, without the orbital moments that spin–orbit coupling brings. In trivalent americium, the usual kind, the orbital moment cancels the spin, so americium may really have no moment.", "r²SCAN puts the filled 5f levels of americium too high and the empty ones too low, so the real gap may be much wider than r²SCAN's.", "With spin–orbit coupling a gap in r²SCAN+rVV10 is usually too narrow, so it needn't be nearer the real one than the gap without.", "r²SCAN+rVV10 can choose the wrong magnetic order, or give one to a crystal that really has none."], "structure": {"cell": {"a": 6.214, "b": 10.717, "c": 10.762}, "sites": [["Al", "8l", 0.0011, 0.2591, 0], ["Am", "4a", 0, 0, 0.25], ["Se", "8k", 0.25, 0.25, 0.1701], ["Se", "8l", 0.2365, 0.9199, 0]], "relaxed_in": "r²SCAN+rVV10", "starting_structure": "a guess, made by putting other elements into another crystal's structure, with its cell estimated from like compounds, by learned potentials and a fit to DFT's volumes"}, "values": {"filled_shells": {"Al 3p": {"electrons_per_atom": 1.6, "centre_eV": null, "lower_mark_eV": null, "upper_mark_eV": -3.4}, "Am 6d": {"electrons_per_atom": 1.4, "centre_eV": null, "lower_mark_eV": null, "upper_mark_eV": -2.6}, "Am 5f": {"electrons_per_atom": 7.0, "centre_eV": -0.16, "lower_mark_eV": -0.3, "upper_mark_eV": -0.1}, "Se 4p": {"electrons_per_atom": 4.6, "centre_eV": -4.08, "lower_mark_eV": -6.6, "upper_mark_eV": -2.8}}, "shares_within_0.3_eV_of_the_valence_band_top_percent": {"Am 5f": 97, "Se 4p": 2, "Am 6d": 1, "the rest": 1}, "shares_within_0.3_eV_of_the_conduction_band_bottom_percent": {"Am 6d": 65, "Al 3p": 4, "Se 4p": 4, "Am 5f": 2, "the rest": 26}, "shares_of_the_highest_filled_state_percent": {"Am 5f": 90, "Se 4p": 7, "Am 6d": 2}, "shares_of_the_lowest_empty_state_percent": {"Am 6d": 85, "Al 3p": 2, "Am 5f": 1, "the rest": 11}, "other_spins_edge_below_the_valence_band_top_eV": 2.21, "other_spins_edge_above_the_conduction_band_bottom_eV": 0.44, "top_and_bottom_have_opposite_spins": false}, "ground_state": {"method": "r²SCAN+rVV10", "program": "our DFT code", "energy_above_hull_meV_per_atom": 0, "magnetic_order": "ferromagnetic"}, "notes_on_the_results": {"notes": ["Part of Al 3p lies far down, among the s bands, which pull its lower mark down to −14.5 eV, and can pull its centre too, which comes out at −7.57 eV, so neither is given as a value.", "Part of Am 6d lies far down, among the s bands, which pull its lower mark down to −14.5 eV, and can pull its centre too, which comes out at −6.00 eV, so neither is given as a value."]}, "run_times": {"this_property": ["Our DFT code, r²SCAN+rVV10 single point with density of states (14 atoms, 75 k-points, 726-point k-mesh for the density of states, spin-polarised): 2.4 min on 16 vCPUs (Intel Xeon)."]}}